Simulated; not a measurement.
{"what": "The passage of one Ni atom through monolayer InSe with one Se vacancy in the upper face.", "series": ["Metals through monolayer InSe with one Se vacancy in the upper face (the metal changes)", "Ni through openings in monolayer InSe (the opening changes)", "Ni through sheets with one chalcogen vacancy in the upper face (the sheet changes)"], "method": "Plane-wave PAW DFT in our DFT code, with a smooth cutoff about 480 eV, Gaussian smearing of 0.01 eV, a dipole correction and a search for lower electronic states at each minimum and top. Structures, and every value that names no other method, are from r²SCAN+rVV10 on Γ alone, at its own lattice constant. The values of HSE06+rVV10, rev-vdW-DF2, RPBE are single points at those structures, and not their own minima or saddles. HSE06's rVV10 has our DFT code's own fitted damping. RPBE has no dispersion. Each value under energies includes the change that r²SCAN+rVV10 gave on a Γ-centred 3×3 k-mesh. The periodic cell is neutral, with one guest, and the sheet free-standing, with no substrate, metal film or field. Energies are static, with no zero-point or thermal terms, and with collinear spin and no spin–orbit coupling.", "search": "The learned potential PET-MAD-S 1.6 proposed the structures: it dropped the atom on up to ten spots of each face (or of one, where they're alike) and put it at 16 random places in the sheet, all within 2.9 Å of the defect's middle, and relaxed 3 ways through, of which 2 had their minima relaxed in DFT. The minima and tops given here were then relaxed in r²SCAN+rVV10, with every atom free and the cell fixed, the tops by a climbing elastic band. The atom was also dropped into the widest channel in r²SCAN+rVV10 itself. The path is the lowest over all those hops, which may be joined through copies by symmetry. Hops that looked far lower than the highest weren't climbed. No path was tried on which the atom stays behind in place of one of the sheet's, so a lower route may exist.", "lab_check": "The barriers are unchecked, as we found no measured one for a metal's passage through a known opening. Against related measurements, mostly on supported sheets or bulk crystals, r²SCAN+rVV10 missed two of our marks. Taking a top under the free atom's energy plus 0.3 eV as passable, it gave 4 of 5 reported outcomes (3 of them inferred with DFT's help), but not the only one that was blocked, Au at bilayer silica. For K on graphene it gave a binding 46% (0.46 eV) stronger, and a height just over 7% lower, than those on graphite, against marks of 25% and 7%. It met our marks on 6 bond lengths in graphene's holes (1.2% off on average; 4 are EXAFS fits of N-doped carbon powders) and on adatoms' sites and magnetism (5 of 6 right, but not Co's site).", "known_errors": "The search can miss a lower path or minimum. A second one, with other random starts and twice the effort, moved 5 of 58 random cases' barriers by over 0.1 eV: one down by 0.4 eV (53%), and four up by 8 to 14%. Another learned potential led DFT to a barrier over 0.1 eV lower in 2 of 27 (by 4 to 5%), and to such a deeper minimum in 1 of 28 (by 7% of its binding). Cells about twice as large moved 10 barriers by 0.05 eV on average (1.5% of their mean, but 45% of the smallest), and their binding energies by up to 7%, though the cases that depend most on the k-mesh weren't among them. In 4 cases VASP, on the same structures, differed by up to 0.02 eV in the barrier (at most 8%) and up to 0.13 eV in the binding energy (29% of that one).", "definitions": "A minimum counts if the guest has pulled none of the sheet's atoms from its place and lies within 3.7 Å of the defect's axis, or else only where no other was found. A landing is the lowest such one that an atom dropped from that side relaxed into, which can lie within the sheet, or at which the proposed paths stopped at over 3.2 Å from the middle on that side, if the way from there has the same top. A barrier is the path's top over that landing, so it leaves out the energy to get away again afterwards. The binding energy is the free atom's and the empty sheet's, less that of the deepest minimum that counts, which needn't lie on the path. A height is over the sheet's middle plane, as that lies about the atom. The solid metal is fcc Ni. An atom is out of its place if it has lost over half of its bonds or, except at a landing, if the guest has taken its site. Such exchanges weren't searched for, and can lie much deeper.", "empty_sheet": {"cell": "In32Se31", "unstrained_lattice_constant_A": 4.007, "faces_are_alike": false, "widest_straight_channel_radius_to_the_nuclei_A": 2.16, "cell_moment_muB": {"r²SCAN+rVV10": 0.0, "HSE06+rVV10": 0.0, "rev-vdW-DF2": 0.0, "RPBE": 0.0}, "highest_filled_and_lowest_empty_level_from_the_upper_vacuum_eV": {"r²SCAN+rVV10": [-5.92, -4.2], "HSE06+rVV10": [-6.11, -4.07]}, "about": "This is the lowest form that was found from starts near the plain cut. One whose atoms have hopped to other sites could be lower.", "largest_move_as_the_opening_relaxed_A": 0.35}, "free_atom_moment_muB": {"r²SCAN+rVV10": 2.0, "HSE06+rVV10": 2.0, "rev-vdW-DF2": 2.0, "RPBE": 2.0}, "outcome": "On the way from below the atom meets a trap, out of which it has to climb about 0.8 eV in r²SCAN+rVV10, more than the barrier from that side.", "energies": {"barrier_from_above_eV": {"r²SCAN+rVV10": 0.94, "HSE06+rVV10": 0.87, "rev-vdW-DF2": 0.84, "RPBE": 0.91}, "barrier_from_below_eV": {"r²SCAN+rVV10": 0.5, "HSE06+rVV10": 0.5, "rev-vdW-DF2": 0.44, "RPBE": 0.52}, "binding_energy_eV": {"r²SCAN+rVV10": 4.98, "HSE06+rVV10": 4.1, "rev-vdW-DF2": 4.99, "RPBE": 4.31}, "top_over_the_free_atom_eV": {"r²SCAN+rVV10": -2.69, "HSE06+rVV10": -1.87, "rev-vdW-DF2": -2.99, "RPBE": -2.19}, "top_over_the_deepest_minimum_eV": {"r²SCAN+rVV10": 2.29, "HSE06+rVV10": 2.23, "rev-vdW-DF2": 2.0, "RPBE": 2.13}, "deepest_minimum_over_the_solid_metal_eV": {"r²SCAN+rVV10": -0.13}, "top_over_the_solid_metal_eV": {"r²SCAN+rVV10": 2.16}}, "rates": {"about": "log₁₀ of the passages a second of an atom at the upper landing, by Arrhenius's law with an assumed, and not calculated, attempt frequency of 10¹³ per second. It leaves out getting away on the far side, and the atom's leaving by easier ways.", "at_100_C": {"r²SCAN+rVV10": 0.3, "HSE06+rVV10": 1.2, "rev-vdW-DF2": 1.7, "RPBE": 0.7, "spread_in_decades": 1.4}, "at_400_C": {"r²SCAN+rVV10": 6.0, "HSE06+rVV10": 6.5, "rev-vdW-DF2": 6.7, "RPBE": 6.2, "spread_in_decades": 0.7}}, "landing_from_above": {"height_A": 2.5, "nearest_neighbours_A": {"Se": [2.25, 2.25], "In": [2.5, 2.56, 2.56]}, "guest_hirshfeld_moment_muB": 0.0, "guest_bader_charge_e": -0.02, "largest_move_of_a_sheet_atom_A": 0.25, "cell_moment_muB": {"r²SCAN+rVV10": 0.0, "HSE06+rVV10": 0.0, "rev-vdW-DF2": 0.0, "RPBE": 0.0}, "highest_filled_and_lowest_empty_level_from_the_upper_vacuum_eV": {"r²SCAN+rVV10": [-5.81, -4.38], "HSE06+rVV10": [-6.07, -4.25]}}, "landing_from_below": {"height_A": -2.4, "nearest_neighbours_A": {"Se": [2.38, 2.38, 2.41], "In": [2.55, 2.56, 2.56]}, "guest_hirshfeld_moment_muB": 0.0, "guest_bader_charge_e": 0.06, "largest_move_of_a_sheet_atom_A": 0.17, "cell_moment_muB": {"r²SCAN+rVV10": 0.0, "HSE06+rVV10": 0.0, "rev-vdW-DF2": 0.0, "RPBE": 0.0}, "highest_filled_and_lowest_empty_level_from_the_upper_vacuum_eV": {"r²SCAN+rVV10": [-5.48, -4.31], "HSE06+rVV10": [-5.95, -4.19]}}, "deepest_minimum": {"nearest_neighbours_A": {"In": [2.45, 2.45, 2.45, 2.62, 2.62, 2.63]}, "guest_hirshfeld_moment_muB": 0.0, "guest_bader_charge_e": -0.53, "largest_move_of_a_sheet_atom_A": 0.61, "cell_moment_muB": {"r²SCAN+rVV10": 0.0, "HSE06+rVV10": 0.0, "rev-vdW-DF2": 0.0, "RPBE": 0.0}, "highest_filled_and_lowest_empty_level_from_the_upper_vacuum_eV": {"r²SCAN+rVV10": [-5.91, -3.97], "HSE06+rVV10": [-6.18, -3.89]}}, "top_of_the_path": {"height_A": -1.31, "nearest_neighbours_A": {"In": [2.42, 2.54, 2.59], "Se": [2.48, 2.51]}, "guest_hirshfeld_moment_muB": 0.0, "guest_bader_charge_e": 0.0, "largest_move_of_a_sheet_atom_A": 0.53, "cell_moment_muB": {"r²SCAN+rVV10": 0.0, "HSE06+rVV10": 0.0, "rev-vdW-DF2": 0.0, "RPBE": 0.0}, "highest_filled_and_lowest_empty_level_from_the_upper_vacuum_eV": {"r²SCAN+rVV10": [-5.54, -4.42], "HSE06+rVV10": [-5.89, -4.27]}, "energy_of_bending_the_sheet_alone_eV": 0.84}, "path": {"about": "From above to below, in r²SCAN+rVV10, without the finer mesh. Energies count from the landing from above, and the images' include the smearing's entropy.", "steps": [{"minimum_eV": 0.0, "height_A": 2.5, "nearest_neighbours_A": {"Se": [2.25, 2.25], "In": [2.5, 2.56, 2.56]}}, {"hop": "climbed", "top_eV": 0.64, "images_height_A": [2.5, 2.26, 1.62, 1.33, 1.3], "images_eV": [0.0, 0.2, 0.64, 0.53, 0.47], "images_cell_moment_muB": [0, 0, 0, 0, 0]}, {"minimum_eV": 0.47, "height_A": 1.3, "nearest_neighbours_A": {"Se": [2.4, 2.53], "In": [2.44, 2.56, 2.61, 2.63]}}, {"hop": "climbed", "top_eV": 0.52, "images_height_A": [1.3, 1.08, 0.56, 0.1, 0.43], "images_eV": [0.47, 0.52, 0.1, 0.28, 0.22], "images_cell_moment_muB": [0, 0, 0, 0, 0], "its_dips_relaxed": [{"minimum_eV": -0.19, "height_A": 0.48, "nearest_neighbours_A": {"Se": [2.52], "In": [2.55, 2.55, 2.64, 2.64, 2.71, 2.72]}}]}, {"minimum_eV": 0.22, "height_A": 0.43, "nearest_neighbours_A": {"In": [2.5, 2.56, 2.61, 2.65, 2.76, 2.83], "Se": [2.55]}}, {"hop": "climbed", "top_eV": 0.28, "images_height_A": [0.43, 0.33, 0.19, 0.1, 0.08], "images_eV": [0.22, 0.26, 0.28, 0.28, 0.28], "images_cell_moment_muB": [0, 0, 0, 0, 0]}, {"minimum_eV": 0.28, "height_A": 0.08, "nearest_neighbours_A": {"In": [2.51, 2.51, 2.59, 2.59, 2.67, 2.68]}}, {"hop": "climbed", "top_eV": 0.98, "images_height_A": [0.08, -0.41, -0.54, -1.31, -1.94, -2.4], "images_eV": [0.28, 0.42, 0.49, 0.98, 0.69, 0.48], "images_cell_moment_muB": [0, 0, 0, 0, 0, 0]}, {"minimum_eV": 0.48, "height_A": -2.4, "nearest_neighbours_A": {"Se": [2.38, 2.38, 2.41], "In": [2.55, 2.56, 2.56]}}], "crosses_this_far_from_the_axis_A": 2.2, "higher_paths_tops_eV": [1.05]}, "structures": {"about": "Cartesian positions in Å, from r²SCAN+rVV10, of the guest and of 24 of the sheet's atoms about its way.", "cell": [[16.03, 0.0, 0.0], [-8.015, 13.882, 0.0], [0.0, 0.0, 19.0]], "empty": ["In -1.70 0.98 1.35", "In -1.94 1.12 -1.46", "Se 0.00 0.00 -2.88", "Se -1.94 3.34 2.62", "Se -2.00 3.47 -2.66", "In 0.00 -1.97 1.35", "In 0.00 -2.24 -1.46", "Se 1.92 -3.35 2.62", "Se 2.01 -3.47 -2.66", "In 1.70 0.98 1.35", "In 1.94 1.12 -1.46", "Se 3.86 0.01 2.62", "Se 4.01 0.00 -2.66", "In 0.00 4.62 1.38", "In 0.00 4.64 -1.40", "Se 1.94 3.34 2.62", "Se 2.00 3.47 -2.66", "In 4.00 -2.31 1.38", "In 3.98 4.58 1.42", "In 4.00 4.61 -1.37", "Se -3.86 0.01 2.62", "Se -4.01 0.00 -2.66", "Se -1.92 -3.35 2.62", "Se -2.01 -3.47 -2.66"], "landing_from_above": ["Ni 0.00 2.53 2.51", "In -1.67 0.93 1.40", "In -1.95 1.09 -1.40", "Se 0.00 -0.01 -2.82", "Se -2.06 3.38 2.83", "Se -1.98 3.44 -2.65", "In 0.00 -2.03 1.33", "In 0.00 -2.29 -1.48", "Se 1.93 -3.37 2.61", "Se 2.02 -3.49 -2.70", "In 1.68 0.94 1.40", "In 1.95 1.09 -1.40", "Se 3.87 0.00 2.64", "Se 4.01 0.00 -2.67", "In 0.00 4.74 1.37", "In 0.00 4.66 -1.42", "Se 2.06 3.38 2.83", "Se 1.98 3.44 -2.65", "In 4.00 -2.30 1.38", "In 3.97 4.60 1.37", "In 3.98 4.60 -1.41", "Se -3.87 0.00 2.64", "Se -4.01 0.00 -2.67", "Se -1.93 -3.37 2.61", "Se -2.02 -3.49 -2.70"], "landing_from_below": ["Ni 0.00 2.33 -2.46", "In -1.76 0.96 1.38", "In -1.98 1.09 -1.43", "Se 0.00 -0.02 -3.00", "Se -1.93 3.32 2.63", "Se -2.05 3.49 -2.82", "In 0.00 -1.89 1.39", "In 0.00 -2.19 -1.42", "Se 1.92 -3.34 2.61", "Se 1.99 -3.45 -2.65", "In 1.76 0.96 1.38", "In 1.98 1.09 -1.44", "Se 3.91 0.00 2.66", "Se 4.02 -0.01 -2.68", "In 0.00 4.63 1.39", "In 0.00 4.66 -1.39", "Se 1.93 3.32 2.63", "Se 2.05 3.49 -2.82", "In 4.01 -2.31 1.39", "In 3.96 4.57 1.44", "In 3.96 4.60 -1.35", "Se -3.91 0.00 2.67", "Se -4.02 -0.01 -2.67", "Se -1.91 -3.34 2.61", "Se -1.99 -3.45 -2.65"], "deepest_minimum": ["Ni 0.00 0.00 0.12", "In -1.77 1.02 1.46", "In -1.69 0.98 -1.64", "Se 0.00 0.00 -3.49", "Se -1.98 3.39 2.63", "Se -2.00 3.44 -2.62", "In 0.00 -2.05 1.46", "In 0.00 -1.95 -1.64", "Se 1.94 -3.41 2.63", "Se 1.98 -3.45 -2.62", "In 1.77 1.02 1.46", "In 1.69 0.98 -1.64", "Se 3.93 0.02 2.63", "Se 3.98 0.01 -2.62", "In 0.00 4.63 1.39", "In 0.00 4.63 -1.38", "Se 1.98 3.39 2.63", "Se 2.00 3.44 -2.62", "In 4.01 -2.31 1.39", "In 4.02 4.60 1.42", "In 4.00 4.60 -1.36", "Se -3.93 0.02 2.63", "Se -3.98 0.01 -2.62", "Se -1.94 -3.41 2.63", "Se -1.98 -3.45 -2.62"], "top_of_the_path": ["Ni 0.23 2.37 -1.37", "In -1.74 0.80 1.49", "In -1.90 0.90 -1.33", "Se -0.05 -0.14 -3.06", "Se -1.94 3.26 2.65", "Se -1.78 3.41 -2.45", "In -0.07 -1.87 1.33", "In 0.03 -2.28 -1.48", "Se 1.87 -3.29 2.58", "Se 2.02 -3.54 -2.71", "In 1.47 1.27 0.99", "In 2.09 0.92 -1.92", "Se 3.68 0.16 2.29", "Se 4.21 -0.12 -2.80", "In -0.03 4.74 1.62", "In 0.08 4.89 -1.14", "Se 1.96 3.37 2.63", "Se 1.94 3.55 -2.72", "In 3.93 -2.26 1.33", "In 3.96 4.60 1.40", "In 3.99 4.57 -1.39", "Se -3.99 -0.01 2.76", "Se -3.98 -0.01 -2.66", "Se -1.94 -3.35 2.58", "Se -2.02 -3.50 -2.64"]}, "run_times": ["relaxation with r²SCAN+rVV10 in our DFT code (4 atoms): 9 s on 8 vCPUs (AMD EPYC).", "starting structures, relaxed by the learned potential PET-MAD-S 1.6 (63 atoms): 28 s on 4 vCPUs (AMD EPYC).", "r²SCAN+rVV10 relaxations in our DFT code, with searches for lower electronic states, 30 runs (63 to 64 atoms): 47 to 1,098 s each on 16 vCPUs (AMD EPYC, Intel Xeon).", "a search for resting places and paths, by the learned potential PET-MAD-S 1.6 (64 atoms): 625 s on 8 vCPUs (AMD EPYC).", "r²SCAN+rVV10 climbing elastic band in our DFT code, with a search for lower electronic states at its top, 7 runs (64 atoms): 368 to 467 s each on 16 vCPUs (AMD EPYC, Intel Xeon).", "single points in our DFT code, with searches for lower electronic states, by r²SCAN+rVV10, rev-vdW-DF2, RPBE, 6 runs (1 to 64 atoms): 107 to 888 s each on 16 vCPUs (AMD EPYC, Intel Xeon).", "HSE06+rVV10 single point in our DFT code, started from r²SCAN+rVV10's, with searches for lower electronic states, 6 runs (1 to 64 atoms): 26 to 48 s each on one H200.", "single points in our DFT code, with searches for lower electronic states, by r²SCAN+rVV10 (63 atoms): 49 s on 16 vCPUs (AMD EPYC).", "r²SCAN+rVV10 relaxation of the solid metal in our DFT code (1 atoms): 8 s on 8 vCPUs (AMD EPYC)."]}